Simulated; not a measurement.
{"formula": "CrPd6Au5", "space_group": "Immm", "property": "electric field gradients and quadrupole couplings", "method": {"name": "r²SCAN", "program": "our DFT code", "known_error": "These runs use our DFT code's usual PAW data, as the ground state did."}, "notes": ["The gradients are for atoms at rest. Vzz is the tensor's principal value of largest size. A coupling is the size of eQVzz/h, for the isotope's tabulated quadrupole moment Q (Stone, IAEA, INDC(NDS)-0833, 2021). A site's number counts its element's sites in the structure's order.", "Spin–orbit coupling is left out, which can move the gradients at and beside Au. In our tests it moved some heavy elements' by next to nothing, and Bi's in Bi₂Se₃ by over half.", "The gradients are those of the magnetic state, whose order, uneven filling of the orbitals or slight distortion can give a site a gradient or an asymmetry that the structure's symmetry forbids. Where it makes a site's atoms differ, the largest is given. An NQR line leaves out the hyperfine field of that order, which would split it.", "The remaining notes are on the crystal's structure and ground state.", "r²SCAN puts the magnetic metals Cr, Fe and Co too low in energy beside many of their compounds, so one that has been made can seem unstable, most of all where that element is among its competing phases.", "r²SCAN can give a metal moments that are too large, or that the real one lacks, and can choose the wrong order."], "caution": "Some of these results are doubtful; see the notes after them.", "values": {"sites": {"Cr": {"Vzz_1e21_V_per_m2": -0.33, "asymmetry": 0.64, "isotope": "53Cr", "quadrupole_coupling_size_MHz": 1.2, "highest_NQR_line_MHz": 0.637}, "Pd1": {"Vzz_1e21_V_per_m2": -2.51, "asymmetry": 0.83, "isotope": "105Pd", "quadrupole_coupling_size_MHz": 40.0, "highest_NQR_line_MHz": 10.9}, "Pd2": {"Vzz_1e21_V_per_m2": 2.52, "asymmetry": 0.13, "isotope": "105Pd", "quadrupole_coupling_size_MHz": 40.2, "highest_NQR_line_MHz": 12.0}, "Au1": {"Vzz_1e21_V_per_m2": 2.18, "asymmetry": 0.87, "Vzz_axis": "along a", "isotope": "197Au", "quadrupole_coupling_size_MHz": 28.9, "highest_NQR_line_MHz": 16.2}, "Au2": {"Vzz_1e21_V_per_m2": -1.31, "asymmetry": 0.28, "Vzz_axis": "along b", "isotope": "197Au", "quadrupole_coupling_size_MHz": 17.3, "highest_NQR_line_MHz": 8.76}, "Au3": {"Vzz_1e21_V_per_m2": -5.32, "asymmetry": 0.32, "Vzz_axis": "along b", "isotope": "197Au", "quadrupole_coupling_size_MHz": 70.3, "highest_NQR_line_MHz": 35.8}}}, "structure": {"cell": {"a": 4.019, "b": 7.869, "c": 12.088}, "sites": [["Cr", "2a", 0, 0, 0], ["Pd", "4h", 0, 0.2559, 0.5], ["Pd", "8l", 0, 0.2469, 0.1651], ["Au", "2d", 0.5, 0, 0.5], ["Au", "4i", 0, 0, 0.3338], ["Au", "4j", 0.5, 0, 0.164]], "relaxed_in": "r²SCAN", "starting_structure": "a guess, made by putting other elements into another crystal's structure, and relaxing or resizing it with learned potentials"}, "ground_state": {"method": "r²SCAN", "program": "our DFT code", "energy_above_hull_meV_per_atom": 9, "magnetic_order": "antiferromagnetic"}, "notes_on_the_results": {"notes": ["By Löwdin's projections in our DFT code, Au1's d orbitals hold 9.74 electrons, and dxy + dx²−y² − (dxz + dyz)/2 − dz² is 0.00, with z along the axis of Vzz; Au2's d orbitals hold 9.73 electrons, and dxy + dx²−y² − (dxz + dyz)/2 − dz² is 0.00, with z along the axis of Vzz; Au3's d orbitals hold 9.71 electrons, and dxy + dx²−y² − (dxz + dyz)/2 − dz² is −0.02, with z along the axis of Vzz. These counts move charge from anions to cations, so they compare only between sites with like neighbours, and to about 0.03 electron. A positive imbalance makes Vzz more positive, but uneven p orbitals, which aren't counted, often outweigh it.", "The gradient at Pd1 and Pd2 is what is left of large parts that cancel. In our repeats of gradients over 0.3 × 10²¹ V/m² that passed our other checks, our DFT code's and VASP's sizes differed by over a quarter at 3 of 36 sites of Pd.", "The gradient at Au1, Au2 and Au3 is less sure than the known error says. Those of linear gold(I) were 11 to 38% too small, and those of square-planar gold(III) up to 1.9 mm/s off, most of all where the measured one is near zero.", "At Cr, Pd1 and Pd2, a coarser mesh of k-points may change the gradient by up to a quarter, or by 0.04 × 10²¹ V/m² where it is small.", "Where the asymmetry is near 1, Vzz's sign and axis say little."]}, "run_times": {"this_property": ["Our DFT code, r²SCAN single point with electric field gradients (24 atoms, 576 k-points, spin-polarised): 14 min on 16 vCPUs (Intel Xeon).", "Our DFT code, r²SCAN single point with electric field gradients on a coarser k-mesh as a check (24 atoms, 240 k-points, spin-polarised): 6.4 min on 16 vCPUs (Intel Xeon).", "Our DFT code, r²SCAN single point (24 atoms, 288 k-points, spin-polarised): 5.3 min on 16 vCPUs (Intel Xeon).", "Together these used 6.7 vCPU-hours."]}}